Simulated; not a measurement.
{"formula": "TiRuSb", "space_group": "Pnma", "property": "Mössbauer parameters", "of": {"nucleus": "99Ru"}, "method": {"name": "r²SCAN", "program": "dft", "known_error": "In our tests its isomer shifts missed 11 measured ones by 0.06 mm/s on average, of a range of 1.9."}, "notes": ["The parameters are for atoms at rest. Velocities are for the γ ray of 89.4 keV. The coupling is eQVzz, for the excited level's tabulated quadrupole moment Q of +231 mb (Stone, IAEA, INDC(NDS)-0833, 2021).", "The isomer shift is against Ru metal, from the density at the nucleus by a straight line that is fitted to the measured shifts of 11 sites. Four of those are complex ions, which we calculated in salts of our own choice. We haven't compared this nucleus's calculated couplings with measured ones.", "Spin–orbit coupling is left out, which can move the gradients at and beside Sb. In our tests it moved some heavy elements' by next to nothing, and Bi's in Bi₂Se₃ by over half.", "Where the asymmetry is near 1, the signs and Vzz's axis say little."], "caution": "The crystal's structure or ground state is in some doubt; see the notes after the results.", "structure": {"cell": {"a": 6.659, "b": 4.165, "c": 7.67}, "sites": [["Ti", "4c", 0.0246, 0.25, 0.2317], ["Ru", "4c", 0.1225, 0.25, 0.5789], ["Sb", "4c", 0.2321, 0.25, 0.9066]], "relaxed_in": "r²SCAN", "starting_structure": "a guess, made by putting other elements into a known structure and scaling its cell"}, "values": {"sites": {"Ru": {"isomer_shift_mm_per_s": -0.48, "quadrupole_coupling_mm_per_s": -0.31, "Vzz_1e21_V_per_m2": -4.06, "asymmetry": 0.81, "Vzz_axis": "along its bonds to Sb and Ti"}}}, "ground_state": {"method": "r²SCAN", "program": "dft", "energy_above_hull_meV_per_atom": 179, "magnetic_order": "none"}, "notes_on_the_results": {"notes": ["By Löwdin's projections, Ru's d orbitals hold 7.61 electrons, and dxy + dx²−y² − (dxz + dyz)/2 − dz² is −0.04, with z along the axis of Vzz. These counts move charge from anions to cations, so they compare only between sites with like neighbours, and to about 0.03 electron. A positive imbalance makes Vzz more positive, but uneven p orbitals, which aren't counted, often outweigh it.", "The remaining notes are on the crystal's structure and ground state.", "Another structure of this formula, one from the Materials Project in space group F-43m, lies 87 meV per atom below the crystal."]}, "run_times": {"this_property": ["r²SCAN single point with electric field gradients, 2 runs (12 atoms): 12 s (420 k-points) and 18 s (840 k-points) on 16 vCPUs (AMD EPYC).", "r²SCAN single point (12 atoms, 420 k-points): 14 s on 16 vCPUs (AMD EPYC).", "Together these used 12 vCPU-minutes."]}}